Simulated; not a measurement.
{"formula": "Sc3NiSn2", "space_group": "Pnma", "property": "orbital make-up of the electronic states", "method": {"name": "r²SCAN, with Löwdin's projections of the states", "program": "our DFT code", "known_error": "In our tests on 61 crystals, our DFT code and VASP agreed within 0.05 eV on a centre and 1 point on a share nine times in ten, but another choice of orbitals often changes a share by 10 to 60% of itself, and typically moves a centre by 0.1 eV, or by 0.3 for an early metal's d and 0.7 for a metal's p."}, "notes": ["Our DFT code projects the states on free atoms' orbitals, made orthogonal by Löwdin's method, and our own script averages over energy, so counts and shares are approximate.", "A shell's centre is the mean energy of the middle 80% of its filled states, over all its element's atoms, and its marks are the means around their 10% and 90% points. Its count includes its share of the bonds, so a formally empty shell has one too.", "Energies are from the Fermi level, and states are counted down to −12 eV, or −17 for Sc 3d, Sn 5s and Sn 5p. A shell may have gaps between its marks, so its centre is a mean and needn't be a level. Weight in a distant band can pull a mark far out, and the centre too.", "Densities of states are of both spins, and are converged to about 5%, except beside narrow peaks and in dips. Those at the Fermi level are averaged over about 0.1 eV, so beside a steep edge they take in its tail.", "The rest of the states lies in shells that aren't named, such as most elements' outer s, or in no orbital, as between the atoms. Most metals' empty p shells aren't projected on, so their neighbours' counts and shares take in part of that weight.", "The d shell of Sc is wide enough to take in part of the neighbours' states, so its weight in the filled states and at the Fermi level can be too high.", "These states are calculated without spin–orbit coupling, which would split Sn 5p."], "caution": "The crystal's structure or ground state is in some doubt; see the notes after the results.", "structure": {"cell": {"a": 11.392, "b": 4.313, "c": 10.345}, "sites": [["Sc", "4c", 0.0564, 0.25, 0.1431], ["Sc", "4c", 0.2381, 0.25, 0.7982], ["Sc", "4c", 0.3569, 0.25, 0.0678], ["Ni", "4c", 0.1116, 0.25, 0.3995], ["Sn", "4c", 0.0006, 0.25, 0.6701], ["Sn", "4c", 0.321, 0.25, 0.5002]], "relaxed_in": "r²SCAN", "starting_structure": "a calculated one from the Alexandria database"}, "values": {"filled_shells": {"Sc 3d": {"electrons_per_atom": 1.8, "centre_eV": -1.78, "lower_mark_eV": -5.1, "upper_mark_eV": -0.4}, "Ni 3d": {"electrons_per_atom": 8.9, "centre_eV": -2.05, "lower_mark_eV": -3.0, "upper_mark_eV": -1.1}, "Sn 5s": {"electrons_per_atom": 1.4, "centre_eV": -7.92, "lower_mark_eV": -9.0, "upper_mark_eV": -5.2}, "Sn 5p": {"electrons_per_atom": 3.4, "centre_eV": -2.62, "lower_mark_eV": -4.5, "upper_mark_eV": -0.9}}, "states_at_the_fermi_level_per_eV_per_atom": 0.4, "mean_states_per_eV_per_atom_in_ranges_from_the_fermi_level": {"−1.5 to 0 eV": 0.7, "−0.3 to 0 eV": 0.32, "0 to 0.3 eV": 0.65, "0 to 1.5 eV": 0.81}, "shares_at_the_fermi_level_percent": {"Sc 3d": 71, "Ni 3d": 11, "Sn 5p": 8, "the rest": 10}, "states_at_the_fermi_level_per_eV_per_atom_of_its_element": {"Sc 3d": 0.57, "Ni 3d": 0.27, "Sn 5s": 0.005, "Sn 5p": 0.094}}, "ground_state": {"method": "r²SCAN", "program": "our DFT code", "energy_above_hull_meV_per_atom": 41, "magnetic_order": "ferromagnetic", "kind_of_order_is_decided_in_this_method": false}, "notes_on_the_results": {"notes": ["Within 1.5 eV of the Fermi level the density of states, per eV and atom and averaged over about 0.1 eV, is highest (1.38) at the lower end of that range. Within 1.5 eV of the Fermi level it is lowest (0.30) at −0.10 eV.", "The remaining notes are on the crystal's structure and ground state.", "The magnetic order is undecided, since the lowest states are too close to rank with confidence. DFT often gives a metal weak moments that the real one lacks, so this one's may not be real."]}, "run_times": {"this_property": ["Our DFT code, r²SCAN single point with density of states (24 atoms, 96 k-points, 630-point k-mesh for the density of states, spin-polarised): 3.0 min on 16 vCPUs (AMD EPYC)."]}}